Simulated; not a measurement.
{"formula": "SrLaCuSe3", "space_group": "Pnma", "property": "refractive index and optical absorption", "method": {"name": "r²SCAN+rVV10 by independent particles, moved to HSE06's gap, without excitons, local fields, phonons or spin–orbit coupling", "program": "dft", "known_error": "In our tests on 54 crystals with direct gaps over 1.2 eV, it missed the refractive index measured below the gap by 3% on average, while Abbe numbers were about a quarter too high, and absorption near the edge was often only half the measured."}, "notes": ["r²SCAN+rVV10 misplaces the f levels of La, so the transitions from or to them are unreliable.", "The onsets share the error of HSE06's gap. In our tests on 80 compounds of Cu or Ag, HSE06 missed the measured gap by 0.35 eV on average, and was usually too narrow.", "The remaining notes are on the crystal's structure and ground state.", "r²SCAN+rVV10 puts Cu's and Ag's filled d levels too high, so such a compound's gap is typically 0.6 to 1.1 eV too narrow, and can close."], "caution": "Some of these results are doubtful; see the notes after them.", "values": {"refractive_index_at_long_wavelengths": 2.58, "electronic_permittivity": 6.65, "refractive_index_at_589_nm": 2.84, "refractive_index_at_589_nm_by_polarisation": {"along a": 2.85, "along b": 2.83, "along c": 2.82}, "birefringence_at_long_wavelengths": 0.071, "birefringence_at_589_nm": 0.028, "abbe_number": null, "onset_of_direct_absorption_at_1_per_μm_eV": 2.36, "onset_above_band_gap_eV": 0.49, "onset_of_direct_absorption_at_10_per_μm_eV": 3.3, "direct_absorption_at_589_nm_per_μm": 0.095, "efficiency_of_an_ideal_solar_cell_0.5_μm_thick_by_direct_absorption_percent": 12.5}, "structure": {"cell": {"a": 11.244, "b": 4.19, "c": 13.201}, "sites": [["Sr", "4c", 0.2044, 0.25, 0.0032], ["La", "4c", 0.4871, 0.25, 0.776], ["Cu", "4c", 0.2644, 0.25, 0.2809], ["Se", "4c", 0.1096, 0.25, 0.4106], ["Se", "4c", 0.2477, 0.25, 0.6764], ["Se", "4c", 0.4491, 0.25, 0.3797]], "relaxed_in": "r²SCAN+rVV10", "starting_structure": "a calculated one from the Open Quantum Materials Database"}, "ground_state": {"method": "r²SCAN+rVV10", "program": "dft", "energy_above_hull_meV_per_atom": 15, "magnetic_order": "none"}, "notes_on_the_results": {"notes": ["Every transition is moved up by 0.51 eV, which makes the least direct gap 1.87 eV, as in HSE06. That is also its band gap.", "The transition across r²SCAN+rVV10's least direct gap, at Γ, is forbidden or nearly so: its Kane energy 2|p|²/m is under 0.01 eV. The first transition at that point whose mean Kane energy is 1 eV or more lies 1.26 eV higher.", "Direct absorption that is under 1 per μm, but can still matter in a thick piece, begins at the least direct gap of 1.87 eV.", "Some polarisation reaches 1 per μm at 2.33 eV, and at 2.62 eV all of them do, a spread of 0.29 eV. By axis, it is first reached at 2.51 eV along a, 2.62 eV along b and 2.33 eV along c.", "Up to 9 eV, the mean ε₂, smoothed by 0.1 eV, has peaks of 8.7 at 4.0 eV and 8.7 at 6.2 eV.", "Light of 589 nm lies above the direct gap, so the index there is the real part of a complex one, which we haven't tested and which can change fast with the wavelength. The mean index rises by 0.2253 from 656 to 486 nm, for an Abbe number of 8.2, which doesn't count, since the crystal absorbs at or near those wavelengths.", "Sunlight (AM1.5G) offers 17.8 mA/cm² above the band gap of 1.87 eV, of which a film 500 nm thick on a mirror, with no reflection at its front, absorbs 8.8. With only the radiative loss of a perfect absorber with that gap, a film's efficiency would be 12.5%.", "The remaining notes are on the crystal's structure and ground state.", "The crystal lies 15 meV per atom above another structure of this formula, one built by analogy with a form of SrLaCuS₃, in space group Pnma too but with its atoms arranged differently."]}, "run_times": {"this_property": ["HSE06 single point with band energies (24 atoms, 24 k-points, bands at 2 k-points): 89 s on 32 vCPUs (Intel Xeon).", "r²SCAN+rVV10 single point with independent-particle optics (24 atoms, 32 k-points, 356 bands, k·p interpolation between the k-points): 5.2 min on 4 vCPUs (Intel Xeon).", "r²SCAN+rVV10 single point with independent-particle optics (24 atoms, 32 k-points, 1 k-point for the optics, 104 empty bands): 44 s on 16 vCPUs (Intel Xeon).", "Together these used 80 vCPU-minutes."]}}